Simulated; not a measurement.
{"formula": "Sr2CrOsO6", "space_group": "R-3", "property": "relaxed structure and formation energy", "method": {"name": "r²SCAN+U (U = 1 eV on Cr)", "program": "dft", "known_error": "On oxides and halides with a U in our tests, it missed measured formation enthalpies by 0.03 eV per atom and volumes by 1% on average. Its competing phases and elements may have used any of our builds. Put on one zero, their energies agreed within 0.13 meV per atom in nine of ten, but about one magnetic run in fifty ended in another state."}, "notes": ["A learned potential took the relaxation's first steps, and DFT finished it. No distortion of lower symmetry was looked for, except any that an order of spins or orbitals brings, so the crystal may be unstable against one.", "The values with spin–orbit coupling rest on a further run, with no atom moved and the spins started along c. All the others leave it out.", "The hull is built from a list of measured and predicted phases of these elements, in the same method. Most of those were relaxed by a learned potential and then loosely by DFT, which in a few left the potential's cell as it was.", "The energies of the metals with a U, and of O₂, F₂ and Cl₂, each have a shift that is fitted to measured formation enthalpies.", "The formation energy is relative to fcc Sr (ferromagnetic in r²SCAN, unlike the real metal; the moments lower that metal by about 8 meV per Sr atom), Cr's fitted energy, hcp Os and O₂'s fitted energy.", "The relaxed crystal is itself among the listed phases, one from the Materials Project.", "With spin–orbit coupling a gap in r²SCAN+U is usually too narrow, so it needn't be nearer the real one than the gap without.", "The magnetic orders were compared without spin–orbit coupling, which is strong on Os, and can change which is lowest.", "r²SCAN+U can choose the wrong magnetic order, or give one to a crystal that really has none."], "caution": "Some of these results are doubtful; see the notes after them.", "structure": {"cell": {"a": 5.535, "c": 13.459}, "sites": [["Sr", "6c", 0, 0, 0.2499], ["Cr", "3a", 0, 0, 0], ["Os", "3b", 0, 0, 0.5], ["O", "18f", 0.001, 0.4666, 0.2498]], "relaxed_in": "r²SCAN+U (U = 1 eV on Cr)", "before_relaxation": {"source": "a calculated one from the Materials Project", "space_group": "R-3", "cell": {"a": 5.617, "c": 13.612}, "sites": [["Sr", "6c", 0, 0, 0.2497], ["Cr", "3a", 0, 0, 0], ["Os", "3b", 0, 0, 0.5], ["O", "18f", 0.0022, 0.4582, 0.2496]]}}, "values": {"formation_energy_eV_per_atom": -2.475, "energy_above_hull_meV_per_atom": 0, "band_gap_eV": 1.03, "gap_is_direct": false, "least_direct_gap_eV": 1.77, "density_g_per_cm3": 7.16, "volume_Å3_per_atom": 11.9, "magnetic_order": "ferrimagnetic", "kind_of_order_is_decided_in_this_method": true, "net_moment_μB_per_formula_unit": 0.0, "formation_energy_with_spin_orbit_eV_per_atom": -2.477, "band_gap_with_spin_orbit_eV": 0.83, "dimensions_of_bonding": 3, "is_polar": false, "nearest_neighbours_Å": {"Os–O": 1.96, "Cr–O": 1.97, "Sr–O": 2.58}, "neighbours": {"Sr": "12 O (3 at 2.58, 6 at 2.76 and 3 at 2.96 Å) [SrO₁₂ cuboctahedron]", "Cr": "6 O at 1.97 Å [CrO₆ octahedron]", "Os": "6 O at 1.96 Å [OsO₆ octahedron]", "O": "1 Os at 1.96 Å, 1 Cr at 1.97 Å (Os–O–Cr 169°) and 4 Sr (1 at 2.58, 2 at 2.76 and 1 at 2.96 Å)"}, "shortest_distances_of_other_pairs_Å": {"Sr–Cr": 3.36, "Sr–Os": 3.37, "Sr–Sr": 3.9, "Cr–Os": 3.9}, "lowest_mixture_of_other_formulas": [{"formula": "Sr2OsO5", "space_group": "C2/m", "share_of_atoms": 0.5, "formation_energy_eV_per_atom": -2.374, "structure_is_from": "our own calculations"}, {"formula": "SrCr2O4", "space_group": "Pmmn", "share_of_atoms": 0.35, "formation_energy_eV_per_atom": -2.66, "structure_is_from": "the Materials Project"}, {"formula": "Sr2Os2O7", "space_group": "Imma", "share_of_atoms": 0.138, "formation_energy_eV_per_atom": -2.081, "structure_is_by_analogy": true}, {"formula": "Os", "share_of_atoms": 0.013}], "energy_above_that_mixture_meV_per_atom": -71}, "measured": ["The measured magnetic order is ferrimagnetic, at 5 K, by neutron diffraction, on a powder (Morrow et al., arXiv:1509.00901, 2015).", "The measured ordered moment of its Cr atoms is 2.03 ± 0.3 μB, at 2 K, by neutron diffraction, on a powder (Krockenberger et al., arXiv:0705.0336, 2007).", "The measured ordered moment of its Os atoms is 0.73 ± 0.3 μB, at 2 K, by neutron diffraction, on a powder (Krockenberger et al., arXiv:0705.0336, 2007).", "The measured Curie temperature is about 725 K, by SQUID magnetometry, on a polycrystal (Krockenberger et al., arXiv:0705.0336, 2007).", "A real order can be non-collinear, or repeat over a longer distance than any of the few arrangements that are calculated.", "An ordered moment that is measured by neutrons includes the orbital part, and in an antiferromagnet is lowered by zero-point fluctuations of the spins, while a calculated one is the spin within a sphere.", "Measured: saturation moment per atom 0.022 μB (polycrystal, 4.5 K, vibrating-sample magnetometry up to 35 T)."], "notes_on_the_results": {"notes": ["Through its 12 O, Sr shares faces with 6 Sr, 4 Cr and 4 Os, and corners with 12 Sr. Through its 6 O, Cr shares faces with 8 Sr, and corners with 6 Os. Through its 6 O, Os shares faces with 8 Sr, and corners with 6 Cr.", "Another structure of this formula, one from the Materials Project in space group Fm-3m, lies 3 meV per atom above the crystal, which counts as a tie, and has nearly the same volume.", "Occupations of the d shells' natural orbitals, out of 1 for each spin, with U = 1 eV on Cr: Cr, majority 0.96 × 3, 0.29 × 2 and minority 0.23 × 2, 0.14 × 3.", "The band gap runs from the top of the valence bands at the zone-boundary point k = (0, 0.5, 1) in the spin of the negative moments to the bottom of the conduction bands at the zone-boundary point k = (0, 0.5, 1) in the other. The least direct gap within one spin lies at the zone-boundary point k = (0, 0.5, 1). Here k is in the reciprocal axes of the conventional cell.", "The crystal has moments on Os, which has no U, and in our tests on such compounds the gap in r²SCAN+U was typically a third of HSE06's."]}, "run_times": {"relaxation_and_ground_state": ["r²SCAN+U single point, 10 runs: from 5 s (10 atoms, 98 k-points, light settings) to 36 s (10 atoms, 7×7×7 k-mesh, spin-polarised) on 4 vCPUs, summing to 2.3 min.", "r²SCAN+U single point, 3 runs (20 atoms, 64 k-points, spin-polarised, light settings): 8 to 15 s each on 16 vCPUs (AMD EPYC), summing to 34 s.", "r²SCAN+U single point (40 atoms, 32 k-points, spin-polarised, light settings): 4 s on one H100 GPU.", "r²SCAN+U search for the lowest filling of the orbitals (10 atoms, 3×3×3 k-mesh, spin-polarised, light settings): 6 s on 4 vCPUs (Intel Xeon 6975P-C).", "r²SCAN+U relaxation, 2 runs (10 atoms, spin-polarised): 19 s (4×4×4 k-mesh, 6 steps) and 47 s (162 k-points, 5 steps) on 4 vCPUs.", "r²SCAN+U single point with band energies, 3 runs (10 atoms, spin-polarised): from 12 s (4×4×4 k-mesh, bands at 8 k-points) to 56 s (7×7×7 k-mesh, bands at 90 k-points) on 4 vCPUs, summing to 1.7 min.", "r²SCAN+U+SOC single point with band energies (10 atoms, 4×4×4 k-mesh, bands at 8 k-points): 33 s on 4 vCPUs (Intel Xeon 6975P-C).", "r²SCAN+U+SOC single point with band energies (10 atoms, 4×4×4 k-mesh, with a search for the band edges over many further k-points): 16 s on one H100 GPU.", "Together these used 32 vCPU-minutes and 19 s of an H100."]}}